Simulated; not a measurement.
{"formula": "YMnRuP2", "space_group": "I-4m2", "property": "Mössbauer parameters", "of": {"nucleus": "99Ru"}, "method": {"name": "r²SCAN", "program": "dft", "known_error": "In our tests its isomer shifts missed 11 measured ones by 0.06 mm/s on average, of a range of 1.9."}, "notes": ["The parameters are for atoms at rest. Velocities are for the γ ray of 89.4 keV. The coupling is eQVzz, for the excited level's tabulated quadrupole moment Q of +231 mb (Stone, IAEA, INDC(NDS)-0833, 2021).", "The hyperfine field rests on the calculated magnetic order, leaves out its orbital and dipolar parts, which can be as large, and isn't given as a value. In our tests on two oxides, with parallel spins, it was 0.9 and 2.9 times the measured one.", "The isomer shift is against Ru metal, from the density at the nucleus by a straight line that is fitted to the measured shifts of 11 sites. Four of those are complex ions, which we calculated in salts of our own choice. We haven't compared this nucleus's calculated couplings with measured ones.", "The gradients are those of the magnetic state, whose order, uneven filling of the orbitals or slight distortion can give a site a gradient or an asymmetry that the structure's symmetry forbids.", "The remaining notes are on the crystal's structure and ground state.", "r²SCAN can give a metal moments that are too large, or that the real one lacks, and can choose the wrong order."], "caution": "The crystal's structure or ground state is in some doubt; see the notes after the results.", "structure": {"cell": {"a": 3.915, "c": 10.042}, "sites": [["Y", "2a", 0, 0, 0], ["Mn", "2c", 0, 0.5, 0.25], ["Ru", "2d", 0, 0.5, 0.75], ["P", "4e", 0, 0, 0.3838]], "relaxed_in": "r²SCAN", "starting_structure": "a calculated one from the Alexandria database"}, "values": {"sites": {"Ru": {"isomer_shift_mm_per_s": -0.46, "quadrupole_coupling_mm_per_s": 0.28, "Vzz_1e21_V_per_m2": 3.63, "asymmetry": 0.11, "Vzz_axis": "at 48° to its shortest bond (to P)", "contact_hyperfine_field_T": null}}}, "ground_state": {"method": "r²SCAN", "program": "dft", "energy_above_hull_meV_per_atom": 146, "magnetic_order": "antiferromagnetic"}, "notes_on_the_results": {"notes": ["At Ru the calculation gives a contact hyperfine field of size 2.2 T.", "By Löwdin's projections, Ru's d orbitals hold 7.61 electrons, and dxy + dx²−y² − (dxz + dyz)/2 − dz² is +0.06, with z along the axis of Vzz. These counts move charge from anions to cations, so they compare only between sites with like neighbours, and to about 0.03 electron. A positive imbalance makes Vzz more positive, but uneven p orbitals, which aren't counted, often outweigh it.", "The remaining notes are on the crystal's structure and ground state.", "In its magnetic order, a distortion strains the crystal by up to 0.3% and shifts atoms by up to 0.04 Å, which is averaged out in the structure that is given."]}, "run_times": {"this_property": ["r²SCAN single point with electric field gradients, 2 runs (10 atoms, spin-polarised): 2.2 min (1,280 k-points) and 2.4 min (3,240 k-points) on 16 vCPUs (AMD EPYC).", "r²SCAN single point (10 atoms, 750 k-points, spin-polarised): 50 s on 16 vCPUs (AMD EPYC).", "Together these used 86 vCPU-minutes."]}}